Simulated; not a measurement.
{"formula": "SrMgB2O5", "space_group": "P2_1/c", "property": "point defect", "of": {"defect": "Mg on Sr's site"}, "method": {"name": "DD-RSH-CAM supercell at one k-point, with the atoms held where r²SCAN left them after a search in PBEsol, and corrected for its size", "program": "VASP 6.6.1, with our DFT code for the band gap and the permittivities, and pydefect 0.10.1 for the correction"}, "notes": ["Charges from +2 to −2 were calculated, in a supercell of 144 atoms whose images lie 12.4 Å apart. There, at one mean-value k-point, away from Γ, VASP relaxed 17 defect structures with PBEsol, and then, with r²SCAN, the best at each charge that the defect held. A relaxation stops, often at its first step in the second functional, once it is predicted to gain under 4 meV more in the first or 8 meV in the second, and that gain is counted. One that runs out of steps may have up to 50 meV left. The size correction (after Kumagai and Oba) uses a static permittivity of 6.9 to 9.0 by axis.", "An electron that might trap itself beside it wasn't sought. This Mg has its usual valence at a charge of 0, so at −2 the last electrons may be trapped on the host's atoms beside it. This Mg has no valence electron left to give once the defect's charge is 0, so at +2 the further holes are on the host's atoms. Only the nearest neighbours are listed, so longer bonds may be left out.", "The remaining notes are on the crystal's structure and ground state.", "The gap in r²SCAN is typically 20 to 30% too narrow, by our tests."], "caution": "Some of these results are doubtful; see the notes after them.", "values": {"host_band_gap_eV": 8.99, "stable_charges": [2, 1, 0, -2], "transition_levels": [{"charges": "+2/+1", "above_valence_band_eV": 1.72, "below_conduction_band_eV": 7.27}, {"charges": "+1/0", "above_valence_band_eV": 2.45, "below_conduction_band_eV": 6.54}, {"charges": "0/-2", "above_valence_band_eV": 7.55, "below_conduction_band_eV": 1.44}]}, "structure": {"cell": {"a": 6.466, "b": 5.333, "c": 12.036, "beta": 102.59}, "sites": [["Sr", "4e", 0.1852, 0.1097, 0.1905], ["Mg", "4e", 0.347, 0.5857, 0.3945], ["B", "4e", 0.183, 0.0904, 0.4325], ["B", "4e", 0.3558, 0.6334, 0.1172], ["O", "4e", 0.1281, 0.1817, 0.8845], ["O", "4e", 0.1514, 0.6226, 0.8699], ["O", "4e", 0.2849, 0.082, 0.5493], ["O", "4e", 0.3774, 0.6036, 0.2303], ["O", "4e", 0.3978, 0.6493, 0.5666]], "relaxed_in": "r²SCAN", "starting_structure": "a calculated one from the Materials Project"}, "ground_state": {"method": "r²SCAN", "program": "our DFT code", "energy_above_hull_meV_per_atom": 0, "magnetic_order": "none"}, "notes_on_the_results": {"notes": ["VASP then ran DD-RSH-CAM on six of the defect's structures and on the perfect cell, with the atoms held. Those are the states that were stable in r²SCAN or might become so, and the hybrid hasn't tested any other charge. The valence-band top is the perfect cell's highest level, moved by r²SCAN's step from its k-point to the true top, and the gap of 9.0 eV is DD-RSH-CAM's by our DFT code. DD-RSH-CAM's share of exact exchange falls from 100% at short range to 36% at long range, which is the inverse of the crystal's electronic permittivity, and is half way between at 0.3 Å.", "As the Fermi level rises through the gap, the defect's charge goes from +2 to +1, then 0, then −2. (+2/+1) lies 1.72 eV above the valence-band top and 7.27 eV below the conduction-band bottom. (+1/0) lies 2.45 eV above the valence-band top and 6.54 eV below the conduction-band bottom. (0/−2) lies 7.55 eV above the valence-band top and 1.44 eV below the conduction-band bottom. It takes more than one electron at once (negative U), and there the charge −1 lies 0.34 eV higher.", "Counting from the valence-band top, the study from r²SCAN's energies, in HSE06's gap of 6.6 eV, has (+1/0) at 1.63 eV; (0/−2) at 5.78 eV. That puts (+1/0) 4.99 eV and (0/−2) 0.84 eV below HSE06's conduction-band bottom. That study's energy at a charge of +1 isn't plain r²SCAN's, whose self-interaction tends to spread a carrier. The trapped hole's energy is taken from its orbital, as calculated in the same structure without that carrier.", "At a charge of 0, it has 5 O at 2.06 to 2.45 Å and 2 B at 2.84 to 3.00 Å, where Sr had 9 O at 2.54 to 2.97 Å and 2 B at 2.92 to 2.98 Å (of which 4 O are now 3.00 to 3.35 Å away), and lies 0.5 Å off the site. At a charge of +1, with one unpaired electron and 74% of the atoms' spin on one O, it has 5 O at 2.01 to 2.15 Å and 1 B at 2.87 Å, where Sr had 9 O at 2.54 to 2.97 Å and 2 B at 2.92 to 2.98 Å (of which 1 B is now 4.18 Å away and 5 O are now 3.52 to 3.84 Å away), and lies 1.3 Å off the site. At a charge of −2, it has 5 O at 1.96 to 2.27 Å and 2 B at 2.48 to 3.02 Å, where Sr had 9 O at 2.54 to 2.97 Å and 2 B at 2.92 to 2.98 Å (of which 4 O are now 3.23 to 3.95 Å away), and lies 1.1 Å off the site, and 2 B atoms have moved 0.6 to 0.7 Å off their sites. At a charge of +2, it has 5 O at 2.03 to 2.18 Å and 1 B at 2.82 Å, where Sr had 9 O at 2.54 to 2.97 Å and 2 B at 2.92 to 2.98 Å (of which 1 B is now 4.24 Å away and 5 O are now 3.04 to 3.86 Å away), and lies 1.2 Å off the site, and one O atom has moved 1.0 Å towards the defect's site, and two O have formed a bond of 1.55 Å.", "At a charge of +1, DD-RSH-CAM leaves a force of 2.6 eV/Å, net of any in the perfect cell, on an atom, so that state might gain up to some tenths of an eV by relaxing. With self-interaction taken out, the study in r²SCAN traps a hole 1.63 eV from the valence-band top, at a charge of +1. Methods can differ by half an eV or more on such a carrier, even on one structure.", "In the study in r²SCAN, the last hole at a charge of +2 is bound hardly more deeply, if at all, than one that traps itself in the perfect crystal, which gains 1.12 eV with its self-interaction avoided. So it may belong or pass to the host, and that charge may not be stable. In the study in r²SCAN, the last electron at a charge of −2 is bound hardly more deeply, if at all, than one that traps itself in the perfect crystal, which gains 0.75 eV with its self-interaction avoided. So it may belong or pass to the host, and that charge may not be stable. In our tests on nine oxides of Zn, Cd or main-group metals, DD-RSH-CAM's gap was always wider than the measured one, by 0.7 eV on average. So this gap may be too wide, and levels may lie nearer one edge or both than is given."], "on_the_method": {"known_error": "This sort of defect wasn't checked systematically, but donors' levels deeper than 0.1 eV were 0.4 eV from measured ones on average, and anion vacancies' 0.2 eV."}}, "run_times": {"this_property": ["Our DFT code, r²SCAN DFPT permittivity and Born charges with their ground state (36 atoms, 24 k-points, further k-points of its own for the field's response): 32 s on 16 vCPUs (AMD EPYC).", "Our DFT code, RPA@r²SCAN dielectric matrix at one q-point with its ground state (36 atoms, 2 k-points, 1,690 empty bands, 150 eV screening cutoff): 56 s on 16 vCPUs (AMD EPYC).", "Our DFT code, DD-RSH-CAM single point (36 atoms, 12 k-points): 70 s on 16 vCPUs (AMD EPYC).", "Our DFT code, DD-RSH-CAM's screened stand-in single point with band energies (36 atoms, 12 k-points, bands at 2 k-points): 2.0 min on 16 vCPUs (AMD EPYC).", "Our DFT code, r²SCAN single point (36 atoms, 24 k-points): 11 s on 4 vCPUs (AMD EPYC).", "Our DFT code, HSE06 single point with band energies (36 atoms, 12 k-points, bands at 2 k-points): 89 s on 16 vCPUs (AMD EPYC).", "Our DFT code, r²SCAN single point with band energies (36 atoms, 60 k-points, bands at 4 k-points): 10 s on 16 vCPUs (AMD EPYC).", "Our DFT code, r²SCAN DFPT Γ-point phonons, permittivity and Born charges with their ground state (36 atoms, 24 k-points, further k-points of its own for the field's response): 1.8 min on 16 vCPUs (AMD EPYC).", "pydefect, finite-size charge corrections, 34 runs: 2 to 6 s each on 4 vCPUs, summing to 94 s.", "Its runs, timed or not, include those on the perfect crystal, and the semilocal search for the defect's structures."]}}